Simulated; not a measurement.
{"formula": "Mn3Al2Si3O12", "space_group": "Ia-3d", "property": "phonon spectrum", "method": {"name": "harmonic phonons by finite displacements in r²SCAN+U", "program": "The DFT code for the forces and phonopy 4.13 for the interpolation, with our own scripts for the force constants and sums", "known_error": "In our tests of r²SCAN on magnetic insulators, mostly with a U, the highest optical frequency at Γ, without any longitudinal shift, was typically 1% from the measured one and at worst 35% (17 crystals), and the entropy, which lacks the spins' part, up to 22% too low (4)."}, "notes": ["The force constants are from frozen waves at 2 distinct wavevectors, on a superlattice that is at least 11 Å across.", "Its magnetic state has less symmetry than its space group, as has any distortion that comes with it, which can split modes, and where it makes two kinds of one named point, the softer is listed.", "The LO–TO splitting is from Born charges and ε∞ found by perturbation theory with PBEsol+U, on the crystal as relaxed in PBEsol+U, with a U of 3.9 eV on Mn, so the longitudinal modes and the highest frequency are less sure than the rest.", "The sums over the modes are given whether or not the crystal survives to each temperature, and leave out anharmonicity, thermal expansion and the spins' part.", "An instability between the calculated wavevectors could be missed, as could a weak one to a uniform strain.", "The Debye temperature is that of a Debye spectrum with the same mean frequency, and can lie far from the usual one, which rests on the sound waves.", "The dispersion's lines are in the reciprocal axes of the conventional cell, and run from Γ up to the wave that doubles the primitive cell. A point with * is interpolated, which is least sure for the lowest branches, and can make a real mode imaginary. At ζ = 0 the longitudinal modes have their shift for that direction. The moments make some equivalent directions unlike. Each line is only one of those, and its indices don't say which. Only the lowest and the highest modes are listed, and … stands for the rest.", "The remaining notes are on the crystal's structure and ground state.", "In our tests on oxides of divalent Mn or Ni, the gap in r²SCAN with a U was mostly too narrow, by up to 1.8 eV.", "r²SCAN+U can choose the wrong magnetic order, or give one to a crystal that really has none."], "caution": "The crystal's structure or ground state is in some doubt; see the notes after the results.", "values": {"has_imaginary_modes": false, "highest_frequency_cm-1": 1030, "optical_frequencies_at_gamma_cm-1": [103, 103, 103, 111, 111, 112, 112, 112, 112, 122, 122, 122, 132, 132, 132, 132, 132, 132, 149, 150, 150, 150, 163, 163, 164, 164, 164, 168, 169, 169, 179, 196, 196, 196, 196, 196, 196, 198, 198, 198, 213, 213, 215, 215, 215, 220, 220, 220, 234, 234, 238, 242, 242, 242, 245, 245, 245, 267, 267, 267, 268, 269, 269, 277, 277, 277, 284, 284, 284, 296, 297, 303, 309, 310, 310, 310, 314, 314, 314, 317, 317, 326, 326, 326, 332, 333, 333, 337, 337, 345, 345, 345, 345, 348, 348, 348, 351, 351, 351, 359, 359, 360, 366, 368, 368, 371, 371, 374, 374, 374, 375, 375, 375, 393, 393, 393, 398, 411, 411, 411, 420, 421, 421, 440, 440, 440, 441, 441, 441, 451, 455, 455, 455, 458, 458, 458, 469, 469, 469, 472, 472, 482, 482, 482, 487, 490, 490, 490, 499, 499, 499, 508, 508, 508, 518, 518, 520, 521, 521, 541, 541, 547, 552, 552, 552, 557, 557, 557, 563, 573, 574, 574, 587, 587, 603, 603, 603, 615, 615, 615, 624, 624, 624, 627, 627, 627, 634, 634, 682, 842, 842, 842, 851, 851, 855, 855, 855, 860, 860, 860, 862, 862, 862, 866, 866, 866, 884, 884, 884, 885, 885, 885, 887, 887, 888, 897, 897, 897, 905, 919, 919, 921, 921, 924, 924, 924, 945, 945, 945, 947, 947, 947, 1003, 1020, 1030, 1030, 1030], "frequencies_at_zone_boundary_cm-1": {"H": [98, 98, 102, 102, 102, 102, 106, 106, 106, 106, 107, 107, 130, 130, 130, 130, 130, 130, 132, 132, 132, 132, 145, 145, 157, 157, 157, 157, 163, 163, 164, 164, 164, 164, 202, 202, 202, 202, 202, 202, 205, 205, 216, 216, 216, 216, 216, 216, 249, 249, 252, 252, 252, 252, 252, 252, 263, 263, 263, 263, 263, 263, 265, 265, 265, 265, 266, 266, 280, 280, 280, 280, 282, 282, 282, 282, 283, 283, 284, 284, 307, 307, 307, 307, 308, 308, 311, 311, 311, 311, 338, 338, 338, 338, 338, 338, 357, 357, 357, 357, 358, 358, 358, 358, 358, 358, 389, 389, 389, 389, 389, 389, 390, 390, 408, 408, 408, 408, 408, 408, 419, 419, 419, 419, 427, 427, 427, 427, 427, 427, 445, 445, 451, 451, 451, 451, 451, 451, 458, 458, 458, 458, 459, 459, 485, 485, 486, 486, 486, 486, 504, 504, 510, 510, 510, 510, 524, 524, 524, 524, 524, 524, 532, 532, 533, 533, 533, 533, 584, 584, 584, 584, 592, 592, 592, 592, 592, 592, 600, 600, 605, 605, 605, 605, 605, 605, 642, 642, 642, 642, 642, 642, 843, 843, 843, 843, 857, 857, 857, 857, 857, 857, 873, 873, 873, 873, 877, 877, 877, 877, 877, 877, 882, 882, 882, 882, 882, 882, 897, 897, 897, 897, 897, 897, 915, 915, 950, 950, 950, 950, 950, 950, 980, 980, 1014, 1014, 1014, 1014, 1014, 1014]}, "dispersion_cm-1": {"(ζ, 0, 0)": {"ζ = 0": [0, 0, 0, 103, 103, 110, 111, 111, 111, 111, 112, 112, 122, 122, 122, 132, 132, 132, 132, 132, 145, 149, 150, 150, 150, 163, 163, "…", 947, 947, 947, 1003, 1014, 1020, 1030, 1030, 1030], "ζ = 1/2*": [63, 63, 104, 104, 106, 107, 107, 109, 110, 111, 111, 112, 113, 121, 121, 127, 131, 131, 135, 135, 138, 148, 148, "…", 1007, 1014, 1015, 1024, 1024, 1024], "ζ = 1": [98, 98, 102, 102, 102, 102, 106, 106, 106, 106, 107, 107, 130, 130, 130, 130, 130, 130, 132, 132, 132, 132, 145, 145, 157, 157, 157, 157, 163, 163, 164, 164, "…", 897, 897, 897, 897, 897, 897, 915, 915, 950, 950, 950, 950, 950, 950, 980, 980, 1014, 1014, 1014, 1014, 1014, 1014]}, "(ζ, ζ, 0)": {"ζ = 0": [0, 0, 0, 103, 103, 110, 111, 111, 111, 111, 112, 112, 122, 122, 122, 132, 132, 132, 132, 132, 145, 149, 150, 150, 150, 163, 163, "…", 947, 947, 947, 1003, 1014, 1020, 1030, 1030, 1030], "ζ = 1/4*": [46, 52, 81, 100, 103, 108, 109, 109, 110, 111, 112, 115, 120, 120, 122, "…", 1013, 1017, 1025, 1030, 1030], "ζ = 1/2*": [84, 84, 90, 90, 106, 106, 108, 108, 111, 111, 116, 116, 120, 120, 123, 123, "…", 953, 953, 967, 967, 1012, 1012, 1013, 1013, 1029, 1029]}, "(ζ, ζ, ζ)": {"ζ = 0": [0, 0, 0, 103, 103, 110, 111, 111, 111, 111, 112, 112, 122, 122, 122, 132, 132, 132, 132, 132, 145, 149, 150, 150, 150, 163, 163, "…", 947, 947, 947, 1003, 1014, 1020, 1030, 1030, 1030], "ζ = 1/2*": [92, 92, 93, 93, 108, 108, 108, 108, 116, 116, 116, 116, 120, 120, 121, 121, 130, 130, 130, 130, 148, 148, 149, 149, 153, 153, 153, 153, 165, 165, 165, 165, 186, 186, 186, 186, 200, 200, 200, 200, "…", 914, 914, 914, 914, 921, 921, 921, 921, 940, 940, 940, 940, 990, 990, 990, 990, 1025, 1025, 1025, 1025], "ζ = 1": [98, 98, 102, 102, 102, 102, 106, 106, 106, 106, 107, 107, 130, 130, 130, 130, 130, 130, 132, 132, 132, 132, 145, 145, 157, 157, 157, 157, 163, 163, 164, 164, "…", 897, 897, 897, 897, 897, 897, 915, 915, 950, 950, 950, 950, 950, 950, 980, 980, 1014, 1014, 1014, 1014, 1014, 1014]}}, "density_of_states": {"bin_width_cm-1": 100, "percent_of_modes": [2, 15, 16, 16, 14, 12, 5, 0, 12, 6, 2]}, "mean_frequency_cm-1": 463, "mean_frequency_by_element_cm-1": {"Mn": 172, "Al": 422, "Si": 586, "O": 512}, "debye_temperature_of_the_mean_frequency_K": 888, "widest_gap_cm-1": 160, "branch_groups": [{"branches": 192, "range_cm-1": [0, 682], "kinetic_energy_percent": {"O": 58, "Mn": 19, "Al": 12, "Si": 11}}, {"branches": 48, "range_cm-1": [842, 1030], "kinetic_energy_percent": {"O": 69, "Si": 30}}], "zero_point_energy_meV_per_atom": 86.1, "vibrational_free_energy_meV_per_atom": {"50 K": 86, "100 K": 85, "200 K": 79, "298 K": 67, "600 K": -2, "1000 K": -146}, "vibrational_entropy_J_per_K_mol_atoms": {"50 K": 0.5, "100 K": 2.8, "200 K": 8.9, "298 K": 14.7, "600 K": 28.4, "1000 K": 40.2}, "isochoric_heat_capacity_J_per_K_mol_atoms": {"50 K": 1.5, "100 K": 5.5, "200 K": 12.4, "298 K": 16.7, "600 K": 22.0, "1000 K": 23.8}, "isochoric_specific_heat_at_298_K_J_per_g_K": 0.675, "mean_on_site_force_constant_N_per_m": {"Mn": 121, "Al": 315, "Si": 711, "O": 304}, "rms_displacement_along_one_axis_at_298_K_Å": {"Mn": 0.084, "Al": 0.059, "Si": 0.055, "O": 0.07}, "rms_displacement_along_one_axis_at_0_K_Å": {"Mn": 0.046, "Al": 0.042, "Si": 0.038, "O": 0.052}}, "measured": ["The measured standard entropy is 16.77 J/(K·mol of atoms), at 298 K, by relaxation calorimetry (Dachs et al., Geochimica et Cosmochimica Acta, 2009).", "A measured entropy includes any share of the spins and of the conduction electrons, and what expansion adds, which a value at a fixed volume leaves out.", "Measured: Debye temperature 730.7 K (garnet, single crystal, 298 K, from elastic constants, resonance).", "Measured: standard entropy 335.3 J/(mol K) (spessartine, 298 K).", "Measured: standard entropy 16.765 J/(K·mol of atoms) (spessartine, 298 K)."], "structure": {"cell": {"a": 11.623}, "sites": [["Mn", "24c", 0.125, 0, 0.25], ["Al", "16a", 0, 0, 0], ["Si", "24d", 0.375, 0, 0.25], ["O", "96h", 0.0352, 0.0475, 0.6522]], "relaxed_in": "r²SCAN+U (U = 1.7 eV on Mn)", "starting_structure": "a measured one from the Crystallography Open Database"}, "ground_state": {"method": "r²SCAN+U", "program": "dft", "energy_above_hull_meV_per_atom": 0, "magnetic_order": "antiferromagnetic", "kind_of_order_is_decided_in_this_method": false}, "notes_on_the_results": {"notes": ["The optical frequencies at Γ are without the shift of the longitudinal modes, which takes none above the highest.", "The zone's boundary is listed only where a wave doubles the cell. The softest mode there has 87% of its kinetic energy on Mn. Mn moves furthest.", "The forces are those of its calculated antiferromagnetic order at 0 K.", "The remaining notes are on the crystal's structure and ground state.", "The magnetic order is undecided, since the lowest states are too close to rank with confidence.", "The gap depends on the order: in r²SCAN+U and on the same k-points, another state, with a net moment of 5.0 μB per formula unit, has a gap that is 0.10 eV narrower."]}, "run_times": {"this_property": ["r²SCAN+U single point, 100 runs (spin-polarised): from 50 s (80 atoms, 16 k-points) to 3.4 min (160 atoms, 2×2×2 k-mesh) on 16 vCPUs (AMD EPYC), summing to 2.7 h.", "PBEsol+U single point (80 atoms, 3×3×3 k-mesh, spin-polarised): 1.7 min on 4 vCPUs (Intel Xeon Platinum 8488C).", "PBEsol+U single point (80 atoms, 4×4×4 k-mesh, spin-polarised): 5 s on one H100 GPU.", "PBEsol+U relaxation (80 atoms, 3×3×3 k-mesh, spin-polarised, 5 steps): 79 s on 16 vCPUs (Intel Xeon).", "PBEsol+U single point with band energies (80 atoms, 4×4×4 k-mesh, bands at 14 k-points, spin-polarised): 5 s on one H100 GPU.", "PBEsol+U single point with band energies (80 atoms, 4×4×4 k-mesh, bands at 8 k-points, spin-polarised): 5.3 min on 4 vCPUs (Intel Xeon Platinum 8259CL).", "PBEsol+U DFPT permittivity and Born charges with their ground state (80 atoms, 16 k-points, 16-point k-mesh for the field's response in a reduced basis, spin-polarised): 15 min on 32 vCPUs (AMD EPYC).", "phonopy, phonon spectrum and thermal properties from given force constants (80 atoms): 29 s on 4 vCPUs (AMD EPYC).", "phonopy, phonon density of states from given force constants (80 atoms): 9 s on 4 vCPUs (AMD EPYC).", "phonopy, phonon dispersion from given force constants (80 atoms): 3 s on 4 vCPUs (AMD EPYC).", "Together these used 51 vCPU-hours and 10 s of an H100."]}}